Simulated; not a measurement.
{"formula": "KAcPo2", "space_group": "R-3m", "property": "Bader charges", "method": {"name": "r²SCAN+rVV10, with Bader's analysis of the density", "program": "our DFT code", "known_error": "In our tests on over 100 crystals, our DFT code's and VASP's mean charges of an element differed by 0.01 e in the median, and by about 0.3 e at most, in perchlorates, where our DFT code's match a calculation with all the electrons."}, "notes": ["A Bader charge is not an oxidation state: in a salt it's usually smaller, and in an alloy it also counts how the atoms share the space.", "Our own script averages the atoms' charges, and gives any maximum of the density on a bond between two like atoms of a non-metal or metalloid to those atoms.", "The values leave out spin–orbit coupling.", "The remaining notes are on the crystal's structure and ground state.", "Nearly all the compounds of Po from which the hull is built are copies of like elements' compounds, so a missing competing phase is likelier than usual.", "Without spin–orbit coupling, the gap in r²SCAN+rVV10 of a compound of Pb, Bi or Po can be far wider than the real one, as it is in PbTe and Bi₂Te₃.", "With spin–orbit coupling a gap in r²SCAN+rVV10 is usually too narrow, so it needn't be nearer the real one than the gap without."], "structure": {"cell": {"a": 4.904, "c": 24.85}, "sites": [["K", "3a", 0, 0, 0], ["Ac", "3b", 0, 0, 0.5], ["Po", "6c", 0, 0, 0.2436]], "relaxed_in": "r²SCAN+rVV10", "starting_structure": "a guess, made by putting other elements into another crystal's structure, with its cell estimated from like compounds, by learned potentials and a fit to DFT's volumes"}, "values": {"mean_charges_e": {"K": 0.79, "Ac": 1.86, "Po": -1.32}, "mean_basin_volumes_Å3": {"K": 23.3, "Ac": 28.8, "Po": 60.2}}, "ground_state": {"method": "r²SCAN+rVV10", "program": "our DFT code", "energy_above_hull_meV_per_atom": 0, "magnetic_order": "none"}, "run_times": {"this_property": ["Our DFT code, r²SCAN+rVV10 single point with Bader charges (4 atoms, 256 k-points): 22 s on 4 vCPUs (Intel Xeon)."]}}